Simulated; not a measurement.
{"formula": "Ba2Zn2Sn", "space_group": "Cmmm", "property": "plasma frequency and Fermi velocity", "method": {"name": "r²SCAN", "program": "The DFT code and BoltzTraP2 26.3.1", "known_error": "In our tests on 28 metals, its plasma frequencies missed the measured ones by 13% in the median and were mostly too high, most of all in the magnets Fe and FeSn, at 1.7 and 2.6 times the measured."}, "notes": ["BoltzTraP2 interpolated the bands from 570 irreducible k-points. The sums over the Fermi surface are at 300 K, without spin–orbit coupling. The plasma frequency is Drude's, unscreened. All electrons are taken to have one mean free path λ, which isn't calculated. Correlations that make electrons heavier are left out."], "structure": {"cell": {"a": 4.861, "b": 15.046, "c": 4.261}, "sites": [["Ba", "4i", 0, 0.1171, 0], ["Zn", "4j", 0, 0.294, 0.5], ["Sn", "2c", 0.5, 0, 0.5]], "relaxed_in": "r²SCAN", "starting_structure": "a calculated one from the Alexandria database"}, "values": {"plasma_frequency_eV": 3.66, "rms_fermi_velocity_1e5_m_per_s": 5.67, "resistivity_times_mean_free_path_1e-16_ohm_m2": 22.2, "lowest_plasma_frequency_eV": 2.6, "highest_plasma_frequency_eV": 4.84, "resistivity_times_mean_free_path_along_best_axis_1e-16_ohm_m2": 13.1, "resistivity_times_mean_free_path_along_worst_axis_1e-16_ohm_m2": 46.6}, "ground_state": {"method": "r²SCAN", "program": "dft", "energy_above_hull_meV_per_atom": 148, "magnetic_order": "none"}, "notes_on_the_results": {"notes": ["The plasma frequency is 4.84 eV along c, 3.17 along a and 2.60 along b, with a root mean square of 3.66. On their own k-mesh, these sums have 0.50 states per eV and atom at the Fermi level.", "The resistivity times λ is 13.1 × 10⁻¹⁶ Ω m² along c, 26.9 along a and 46.6 along b, with a harmonic mean of 22.2."]}, "run_times": {"this_property": ["r²SCAN single point with band energies, 2 runs (5 atoms, 280 k-points): 10 s (bands at 88 k-points) and 13 s (bands at 240 k-points) on 4 vCPUs (AMD EPYC).", "r²SCAN single point with band energies, 3 runs (5 atoms, 280 k-points): from 7 s to 8 s (both of those: bands at 320 k-points) on 16 vCPUs, summing to 23 s.", "BoltzTraP2, band interpolation and Boltzmann transport, 3 runs (5 atoms, 5 bands): from 7 s (570 irreducible k-points) to 9 s (240 irreducible k-points) on 4 vCPUs (Intel Xeon), summing to 24 s.", "Together these used 9.3 vCPU-minutes."]}}